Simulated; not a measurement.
{"formula": "RbCrCl3", "space_group": "P-1", "property": "magnetic ground state among collinear orders", "method": {"name": "r²SCAN+U+rVV10 (U = 1 eV on Cr)", "program": "dft", "known_error": "On oxides and halides with a U in our tests, it told rightly whether a magnet has a net moment or is an antiferromagnet in 158 of 184, missed measured ordered moments by 0.3 μB on average, and gave an order to 10 of 11 that really have none. Its competing phases and elements may have used one too. Put on one zero, their energies agreed within 0.13 meV per atom in nine of ten, but about one magnetic run in fifty ended in another state."}, "notes": ["The moments are spins alone, and a site's is that within a sphere whose radius is about 0.4 of its atom's shortest bond.", "A label such as Cr1 counts that element's sites, in the structure's order.", "In our tests on five chlorides and bromides, the gap in r²SCAN with a U was up to 1.5 eV too narrow.", "With a U, an order of the d orbitals can distort a crystal far more than it really does."], "caution": "Some of these results are doubtful; see the notes after them.", "structure": {"cell": {"a": 6.209, "b": 6.907, "c": 6.92, "alpha": 61.02, "beta": 89.94, "gamma": 87.79}, "sites": [["Rb", "2i", 0.246, 0.6665, 0.6636], ["Cr", "1a", 0, 0, 0], ["Cr", "1d", 0.5, 0, 0], ["Cl", "2i", 0.1975, 0.165, 0.6652], ["Cl", "2i", 0.2419, 0.1585, 0.1563], ["Cl", "2i", 0.3103, 0.6648, 0.1636]], "relaxed_in": "r²SCAN+U+rVV10 (U = 1 eV on Cr)", "starting_structure": "a calculated one from the Materials Project"}, "values": {"magnetic_order": "antiferromagnetic", "kind_of_order_is_decided_in_this_method": true, "net_moment_μB_per_formula_unit": 0.0, "site_moments_μB": {"Cr1": [3.42, -3.42], "Cr2": [3.41, -3.41], "Cl1": [0.03, -0.03], "Cl3": [0.03, -0.03]}, "list_of_orders": [{"order": "the ground state's order (spins opposed in all of the Cr–Cr pairs at 3.15 Å, none at 6.30 Å, 2/3 at 6.93 Å and half at 7.44 Å)", "energy_meV_per_magnetic_atom": -36}, {"order": "spins opposed in all of the Cr–Cr pairs at 3.15 Å, none at 6.30 Å, none at 6.93 Å and all at 7.44 Å", "energy_meV_per_magnetic_atom": -36}, {"order": "spins opposed in all of the Cr–Cr pairs at 3.15 Å, none at 6.30 Å, 2/3 at 6.93 Å and none at 7.44 Å", "energy_meV_per_magnetic_atom": -36}, {"order": "spins opposed in half of the Cr–Cr pairs at 3.15 Å, all at 6.30 Å, 2/3 at 6.93 Å and half at 7.44 Å", "energy_meV_per_magnetic_atom": -19.0}, {"order": "parallel spins", "energy_meV_per_magnetic_atom": 0}]}, "ground_state": {"method": "r²SCAN+U+rVV10", "program": "dft", "energy_above_hull_meV_per_atom": 0}, "notes_on_the_results": {"notes": ["By their coarse meshes of k-points, the list's energies can be several meV off.", "The crystal's relaxation began in space group C2/m with 10 atoms in the primitive cell, and didn't keep that symmetry.", "Spins are opposed in all of the Cr1–Cr2 pairs at 3.10 Å.", "This is the lowest state found from ten collinear starts. The list's distances and energies, per Cr, are from rougher runs with fewer k-points, on the structure to which parallel spins first relaxed. With the two compared states relaxed and with the full k-points, this state lies 39 meV per Cr below parallel spins. The list leaves out further states, from −18.8 up.", "Parallel spins gain 10.3 meV per Cr by a distortion that changes the crystal's symmetry, to which an opposed order led, and the comparison allows for that.", "The electrons with a U may settle in several states, and this is the lowest that a search found in this cell. The orbitals with a U have less symmetry than the starting structure, and the atoms were free to follow."]}}